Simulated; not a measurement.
{"formula": "MnPd14Al", "space_group": "P4/mmm", "property": "altermagnetism and spin splitting", "method": {"name": "r²SCAN", "program": "dft", "known_error": "Its classing of a given order agreed with a second analysis for all 137 antiferromagnets in our tests, so it is as sure as the calculated order and structure."}, "notes": ["The remaining notes are on the crystal's structure and ground state.", "r²SCAN can give a metal moments that are too large, or that the real one lacks, and can choose the wrong order."], "values": {"is_altermagnet": false, "largest_spin_moment_within_a_sphere_μB": 4.18}, "structure": {"cell": {"a": 5.523, "c": 7.762}, "sites": [["Mn", "1a", 0, 0, 0], ["Pd", "1b", 0, 0, 0.5], ["Pd", "1d", 0.5, 0.5, 0.5], ["Pd", "2e", 0, 0.5, 0.5], ["Pd", "2f", 0, 0.5, 0], ["Pd", "8r", 0.2516, 0.2516, 0.2438], ["Al", "1c", 0.5, 0.5, 0]], "relaxed_in": "r²SCAN", "starting_structure": "a calculated one from the Alexandria database"}, "ground_state": {"method": "r²SCAN", "program": "dft", "energy_above_hull_meV_per_atom": 11, "magnetic_order": "antiferromagnetic"}, "notes_on_the_results": {"notes": ["In the calculated order, spins are parallel out to 5.52 Å, and opposed in all of the Mn–Mn pairs at 7.76 Å and in none at 7.81 Å. The real crystal's pattern can be another.", "It isn't an altermagnet, since a translation takes one spin's atoms to the other's, which makes the two spins' bands the same at every k-point. None of the orders that were searched is one."]}}